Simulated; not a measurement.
{"material": "amorphous AlTaO₄ on 4H-SiC", "family": "amorphous insulators on GaN and silicon carbide", "design": {"channel": "4H-SiC", "host": "Al", "guest": "Ta", "share": 0.5, "nitrogen": 0}, "what": "one cell of amorphous AlTaO₄", "formula": "Al18Ta18O72", "method": "Quenched from the melt with the learned potential PET-MAD, which also gave the vibrations, and relaxed with its cell in r²SCAN (our DFT code). The gap with vibrations is from one snapshot, so its difference from the gap at rest is noisy. A gap is at Γ. It passes over one filled level for every 20 anions, and up to as many empty ones that are spread over fewer than ten atoms. The optical permittivity is from r²SCAN in VASP.", "check_against_measurements": {"summary": "Barriers for holes were compared with 18 photoemission values from three groups, mostly of simple oxides on GaN. A change of insulator within one group's values was 0.63 eV off, against 1.03 eV for predicting no change, but among the metal oxides alone it was hardly better than predicting no change. Barriers for electrons failed the same check (1.6 eV off, no better than no change), and oxynitrides, the interface's own dipole and the other properties are unchecked.", "properties": {"barrier for holes": {"bar": "missed, with an error in a change of 0.63 eV, where 0.5 was allowed and predicting no change gives 1.03", "least_change_taken_as_resolved": "0.65 eV"}}, "failed": {"barrier for electrons": "an error in a change of 1.63 eV, against a bar of 0.50 and 1.60 for predicting no change"}}, "known_limit": "Against 12 measured cases on GaN and SiC, ten of this method's conduction edges were within about 0.8 eV, as often high as low. MgO's was about 3 eV too low, and that of an oxide of Al and Ti 1.5 eV too high. So a change in the barrier for electrons between insulators was no better than predicting none.", "caveats": ["By our own rule, a cell is partly crystallised if its cations' strongest Bragg peak is over half a perfect crystal's. Glassy ones have 0.15 to 0.4 of it, and some lie between.", "The hybrid's gaps of these glasses can miss those of real films by about 2 eV either way. Silica's is 9.9 eV against a measured 8.9 (Afanas'ev and Stesmans, 2000), and MgO's barriers on GaN are 2.3 eV for holes and 0.1 for electrons, against a measured 1.2 and 2.8 (Supardan and colleagues, 2019)."], "quench_ps": 14.1, "partly_crystallised": false, "density_g_cm3": 5.511, "optical_permittivity_zz": 3.371, "gap_ev": {"r2scan": 3.947, "hse06": 5.092, "dielectric_dependent_pbe0": 6.317, "dielectric_dependent_pbe0_with_vibrations": 6.122}, "cations": {"Al": {"anions_around": 4.556, "median_bond_angstrom": 1.811}, "Ta": {"anions_around": 5.778, "median_bond_angstrom": 1.979}}, "largest_force_left_ev_angstrom": 0.009, "structure_from_learned_potential": {"lattice_angstrom": [[11.368, 0.0, 0.0], [0.0, 11.368, 0.0], [0.0, 0.0, 11.368]], "sites_fractional": [["Al", 0.2329, 0.3849, 0.2428], ["O", 0.0892, 0.3075, 0.7207], ["O", 0.154, 0.1205, 0.8933], ["Al", 0.7855, 0.6353, 0.7388], ["O", 0.2635, 0.9836, 0.6894], ["O", 0.9653, 0.4193, 0.4448], ["O", 0.5838, 0.1002, 0.0261], ["Ta", 0.0706, 0.2685, 0.8876], ["O", 0.7435, 0.1583, 0.6186], ["O", 0.7457, 0.0424, 0.1476], ["O", 0.9684, 0.1963, 0.5121], ["O", 0.6506, 0.8191, 0.4512], ["O", 0.0231, 0.3944, 0.9955], ["O", 0.5205, 0.2012, 0.7037], ["Ta", 0.6009, 0.1207, 0.5312], ["Al", 0.5186, 0.3609, 0.7025], ["Ta", 0.2783, 0.9532, 0.4994], ["O", 0.3093, 0.2765, 0.3291], ["Al", 0.7602, 0.848, 0.8274], ["Ta", 0.3325, 0.2414, 0.4865], ["O", 0.5502, 0.6432, 0.5484], ["Al", 0.7095, 0.0132, 0.9843], ["Ta", 0.8416, 0.1105, 0.7389], ["O", 0.6206, 0.4198, 0.6011], ["O", 0.4473, 0.0505, 0.8427], ["O", 0.8084, 0.3162, 0.024], ["O", 0.5072, 0.254, 0.4535], ["Ta", 0.0482, 0.7534, 0.8443], ["O", 0.8213, 0.7869, 0.2081], ["O", 0.4016, 0.8431, 0.5248], ["O", 0.8324, 0.9516, 0.7364], ["O", 0.5189, 0.9137, 0.1919], ["Al", 0.4785, 0.8998, 0.8751], ["Al", 0.7571, 0.5156, 0.2362], ["O", 0.9933, 0.7345, 0.0292], ["Ta", 0.9453, 0.3171, 0.1362], ["O", 0.0783, 0.7784, 0.689], ["O", 0.2178, 0.3729, 0.8809], ["O", 0.0168, 0.1811, 0.0466], ["Ta", 0.887, 0.2764, 0.4004], ["Al", 0.0827, 0.0298, 0.0254], ["O", 0.7258, 0.2473, 0.4243], ["Al", 0.3835, 0.096, 0.7083], ["Ta", 0.5789, 0.0643, 0.2008], ["Ta", 0.1153, 0.4934, 0.4773], ["Ta", 0.7938, 0.8052, 0.3777], ["O", 0.0287, 0.0794, 0.6904], ["Al", 0.0393, 0.7772, 0.5394], ["O", 0.3855, 0.3737, 0.5872], ["O", 0.8776, 0.7363, 0.8146], ["Ta", 0.0302, 0.5682, 0.036], ["Ta", 0.5483, 0.8076, 0.6045], ["Al", 0.5504, 0.1761, 0.8839], ["O", 0.0684, 0.9225, 0.8917], ["Ta", 0.7082, 0.4265, 0.9613], ["O", 0.6327, 0.4588, 0.3497], ["O", 0.9194, 0.2316, 0.8321], ["O", 0.4414, 0.2676, 0.9696], ["O", 0.683, 0.7526, 0.7188], ["O", 0.1789, 0.3256, 0.5279], ["O", 0.3209, 0.3663, 0.117], ["O", 0.4145, 0.0869, 0.5439], ["O", 0.9274, 0.1805, 0.2624], ["O", 0.1857, 0.5195, 0.6341], ["O", 0.6292, 0.8997, 0.9026], ["O", 0.8252, 0.9054, 0.9684], ["O", 0.2041, 0.115, 0.4939], ["O", 0.3953, 0.556, 0.9884], ["O", 0.6121, 0.3408, 0.8549], ["O", 0.7679, 0.5333, 0.8553], ["Ta", 0.669, 0.5433, 0.5027], ["O", 0.2089, 0.7264, 0.9028], ["O", 0.5569, 0.2516, 0.2104], ["O", 0.8414, 0.9657, 0.3584], ["O", 0.7193, 0.1159, 0.8587], ["O", 0.2775, 0.2096, 0.6861], ["O", 0.6672, 0.5016, 0.1024], ["O", 0.0372, 0.5825, 0.8704], ["O", 0.8936, 0.7894, 0.5047], ["O", 0.4017, 0.4228, 0.7917], ["O", 0.3058, 0.7607, 0.1791], ["O", 0.0732, 0.6466, 0.4701], ["O", 0.3079, 0.9572, 0.333], ["O", 0.2138, 0.9845, 0.0924], ["O", 0.4634, 0.8199, 0.7447], ["O", 0.7674, 0.619, 0.3588], ["Al", 0.6022, 0.3104, 0.3448], ["Al", 0.1005, 0.1915, 0.5974], ["O", 0.8267, 0.3708, 0.257], ["O", 0.083, 0.3552, 0.2166], ["O", 0.2176, 0.4936, 0.3521], ["O", 0.1377, 0.8804, 0.487], ["Al", 0.3589, 0.4039, 0.9527], ["O", 0.7986, 0.573, 0.6003], ["Al", 0.422, 0.2463, 0.1232], ["Al", 0.8963, 0.8395, 0.088], ["Ta", 0.3113, 0.6903, 0.0252], ["Al", 0.8802, 0.0341, 0.2306], ["O", 0.3998, 0.8366, 0.9948], ["O", 0.1805, 0.5807, 0.0944], ["O", 0.9795, 0.9657, 0.1322], ["O", 0.9034, 0.5227, 0.1353], ["Al", 0.1365, 0.0106, 0.777], ["O", 0.4056, 0.0986, 0.1672], ["O", 0.6038, 0.0647, 0.3699], ["Ta", 0.2527, 0.3847, 0.7045], ["Ta", 0.3416, 0.9264, 0.1741], ["O", 0.5985, 0.9748, 0.6048]]}, "structure_after_r2scan": {"lattice_angstrom": [[11.605, -0.149, -0.061], [-0.149, 11.677, -0.137], [-0.061, -0.137, 10.888]], "sites_fractional": [["Al", 0.2323, 0.3828, 0.2515], ["O", 0.1043, 0.2986, 0.7144], ["O", 0.1477, 0.1203, 0.8946], ["Al", 0.7781, 0.6382, 0.7408], ["O", 0.2607, 0.9803, 0.6885], ["O", 0.9722, 0.4156, 0.4684], ["O", 0.6034, 0.1164, 0.0117], ["Ta", 0.0728, 0.2695, 0.8878], ["O", 0.735, 0.1455, 0.6261], ["O", 0.7447, 0.0435, 0.1488], ["O", 0.9564, 0.1928, 0.5277], ["O", 0.6529, 0.8156, 0.4586], ["O", 0.0284, 0.3977, 0.0011], ["O", 0.5154, 0.1975, 0.7117], ["Ta", 0.5949, 0.11, 0.5414], ["Al", 0.518, 0.356, 0.7024], ["Ta", 0.278, 0.947, 0.4928], ["O", 0.3183, 0.2658, 0.312], ["Al", 0.7582, 0.8538, 0.8142], ["Ta", 0.3341, 0.2299, 0.4831], ["O", 0.5366, 0.6405, 0.5412], ["Al", 0.7203, 0.0168, 0.9801], ["Ta", 0.8621, 0.0999, 0.7231], ["O", 0.6118, 0.4262, 0.6025], ["O", 0.4355, 0.0516, 0.8515], ["O", 0.8184, 0.3204, 0.0223], ["O", 0.5065, 0.2419, 0.4603], ["Ta", 0.0423, 0.7556, 0.8415], ["O", 0.82, 0.7873, 0.2063], ["O", 0.3954, 0.8388, 0.5172], ["O", 0.8321, 0.9455, 0.7101], ["O", 0.5204, 0.9285, 0.1808], ["Al", 0.4794, 0.9064, 0.8737], ["Al", 0.7609, 0.5129, 0.2372], ["O", 0.993, 0.7377, 0.0323], ["Ta", 0.9489, 0.317, 0.1402], ["O", 0.0811, 0.7847, 0.683], ["O", 0.2209, 0.3724, 0.8849], ["O", 0.0185, 0.1854, 0.0522], ["Ta", 0.8848, 0.2834, 0.4137], ["Al", 0.0791, 0.0349, 0.0284], ["O", 0.7288, 0.2637, 0.438], ["Al", 0.3765, 0.091, 0.7099], ["Ta", 0.5808, 0.0757, 0.1931], ["Ta", 0.1234, 0.4895, 0.4827], ["Ta", 0.7932, 0.807, 0.3782], ["O", 0.0372, 0.071, 0.6829], ["Al", 0.0471, 0.7704, 0.5265], ["O", 0.3878, 0.365, 0.5832], ["O", 0.8765, 0.741, 0.805], ["Ta", 0.0237, 0.573, 0.0357], ["Ta", 0.5381, 0.8005, 0.5998], ["Al", 0.5247, 0.1854, 0.8937], ["O", 0.0636, 0.9228, 0.8927], ["Ta", 0.7141, 0.4211, 0.9582], ["O", 0.6335, 0.4527, 0.3479], ["O", 0.933, 0.2434, 0.8138], ["O", 0.4322, 0.2724, 0.9841], ["O", 0.6757, 0.7486, 0.7207], ["O", 0.1848, 0.3157, 0.5151], ["O", 0.3186, 0.3778, 0.1235], ["O", 0.4092, 0.0794, 0.5433], ["O", 0.9188, 0.1847, 0.269], ["O", 0.1949, 0.5106, 0.6413], ["O", 0.6293, 0.9217, 0.8839], ["O", 0.8151, 0.8929, 0.9671], ["O", 0.2031, 0.1085, 0.4859], ["O", 0.3839, 0.563, 0.9919], ["O", 0.6096, 0.3323, 0.8595], ["O", 0.7645, 0.5341, 0.8552], ["Ta", 0.6589, 0.5477, 0.4998], ["O", 0.2015, 0.7305, 0.9004], ["O", 0.5526, 0.2512, 0.2187], ["O", 0.8401, 0.9648, 0.3667], ["O", 0.7929, 0.1017, 0.8741], ["O", 0.2843, 0.2057, 0.6825], ["O", 0.6678, 0.4899, 0.1028], ["O", 0.0267, 0.5877, 0.8639], ["O", 0.9036, 0.7794, 0.494], ["O", 0.4068, 0.4158, 0.798], ["O", 0.3003, 0.7737, 0.1809], ["O", 0.0806, 0.6364, 0.47], ["O", 0.3203, 0.968, 0.3277], ["O", 0.209, 0.9902, 0.0941], ["O", 0.4588, 0.8149, 0.7468], ["O", 0.7541, 0.6222, 0.3561], ["Al", 0.6028, 0.3088, 0.3599], ["Al", 0.1021, 0.186, 0.588], ["O", 0.8382, 0.3775, 0.2653], ["O", 0.0827, 0.3584, 0.2328], ["O", 0.235, 0.4904, 0.3632], ["O", 0.1419, 0.8703, 0.4659], ["Al", 0.3587, 0.4085, 0.9628], ["O", 0.7898, 0.5758, 0.5966], ["Al", 0.4076, 0.2533, 0.1477], ["Al", 0.8966, 0.8409, 0.0859], ["Ta", 0.3025, 0.6937, 0.0259], ["Al", 0.8752, 0.0382, 0.2373], ["O", 0.3939, 0.8443, 0.9923], ["O", 0.1727, 0.5924, 0.0955], ["O", 0.9721, 0.9725, 0.1328], ["O", 0.8984, 0.5334, 0.1371], ["Al", 0.1365, 0.0057, 0.7776], ["O", 0.4112, 0.1006, 0.1492], ["O", 0.6133, 0.0704, 0.3701], ["Ta", 0.26, 0.3764, 0.7048], ["Ta", 0.344, 0.9339, 0.1586], ["O", 0.5834, 0.9679, 0.6099]]}, "run_times": ["r²SCAN and HSE06 on the channel's crystal in our DFT code (8 atoms): 8 s on 16 vCPUs (Intel Xeon).", "melt, quench and vibrations of the glass with PET-MAD, 6 runs (108 atoms): 1,697 to 1,790 s each on 4 vCPUs (AMD EPYC).", "r²SCAN relaxation of the glass in our DFT code, 6 runs (108 atoms): 125 to 575 s each on 16 vCPUs (AMD EPYC).", "levels of the glass in our DFT code, once with HSE06 and twice with dielectric-dependent PBE0, 6 runs (108 atoms): 189 to 618 s each on 16 vCPUs (AMD EPYC, Intel Xeon).", "melt and quench of the insulator on the channel with PET-MAD, 10 runs (282 atoms): 605 to 2,704 s each on 16 vCPUs (AMD EPYC, Intel Xeon).", "r²SCAN relaxation of the stack in our DFT code, 10 runs (378 atoms): 206 to 705 s each on 16 vCPUs (AMD EPYC, Intel Xeon)."]}